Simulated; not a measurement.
{"formula": "CoNi6Cu2", "space_group": "P-6m2", "property": "magnetocrystalline anisotropy and orbital moments", "method": {"name": "r²SCAN with spin–orbit coupling, in the projected form, by second variation, summed by tetrahedra", "program": "dft", "known_error": "On 20 ferromagnetic metals in our tests, given their measured structures and orders, it had the measured easy direction for 16 and the anisotropy constant within a factor of two for 10, but another order can reverse its sign. r²SCAN has no unique form for spins that can tilt. On 60 random magnets with small cells, in the DFT code but with smearing, older PAW data and coarser k-meshes, the spin–orbit part in its multicollinear form, which we trust less, differed from the projected form's by a median of 21%, and had the other sign for 6. In the projected form, second variation came within 10% of self-consistent runs for 56 of the 58 of those that had both."}, "notes": ["These values belong to the calculated collinear order, which may well not be the real one, and another order would have others.", "The anisotropy field is 2K/M, the magnetic hardness is √(K/μ₀M²), and the bound on the energy product is for a coercivity as large as that field.", "The anisotropy is for 0 K, and includes the dipolar energy. We haven't tested the orbital moments against measurements.", "An element's sites are numbered as they come in the structure.", "The remaining notes are on the crystal's structure and ground state.", "r²SCAN puts the magnetic metals Cr, Fe and Co too low in energy beside many of their compounds, so one that has been made can seem unstable, most of all where that element is among its competing phases.", "r²SCAN can give a metal moments that are too large, or that the real one lacks, and can choose the wrong order."], "caution": "The crystal's structure or ground state is in some doubt; see the notes after the results.", "values": {"anisotropy_constant_MJ_per_m3": 0.71, "anisotropy_energy_meV_per_magnetic_atom": 0.062, "easy_axis": "c", "direction_is_clear_of_the_k_point_error": true, "anisotropy_field_T": 2.7, "magnetic_hardness_parameter": 1.41, "bound_on_the_energy_product_kJ_per_m3": 89, "spin_magnetisation_T": 0.67, "orbital_moments_μB": {"spins along c": {"Co": 0.073, "Ni1": 0.053, "Ni2": 0.063, "Ni3": 0.05}, "spins along a": {"Co": 0.073, "Ni1": 0.047, "Ni2": 0.052, "Ni3": 0.045}}}, "structure": {"cell": {"a": 2.46, "c": 18.629}, "sites": [["Co", "1a", 0, 0, 0], ["Ni", "2g", 0, 0, 0.2159], ["Ni", "2g", 0, 0, 0.4384], ["Ni", "2h", "1/3", "2/3", 0.1076], ["Cu", "2h", "1/3", "2/3", 0.3273]], "relaxed_in": "r²SCAN", "starting_structure": "a calculated one from the Alexandria database"}, "ground_state": {"method": "r²SCAN", "program": "dft", "energy_above_hull_meV_per_atom": 91, "magnetic_order": "ferromagnetic", "kind_of_order_is_decided_in_this_method": false}, "notes_on_the_results": {"notes": ["Spin–orbit coupling is added to the collinear state by second variation. In r²SCAN the spin moments within atomic spheres are Co 2.01, Ni1 0.59, Ni2 0.68, Ni3 0.79 μB. The magnetic atoms are taken to be those of Co, Ni1, Ni2 and Ni3.", "The easy axis is c. Spins at right angles to it, along a, cost 0.062 meV per magnetic atom more, so K = 0.71 MJ/m³, to within about 0.15 from the k-points and how they are summed.", "In meV per magnetic atom, the energy along a less that along c is made of +0.098 from spin–orbit coupling in second variation with smearing, −0.025 from removing the smearing and −0.011 from the dipolar fields between the atoms (without a sample's shape). Half the change in each element's spin–orbit energy is Co +0.014, Ni +0.080, Cu +0.003. That splits what two elements cause together equally between them, and would add up to the first part if second order were exact.", "Orbital moments are means over a site's atoms, projected on orthogonalised (Löwdin) atomic orbitals, in second variation, and positive where parallel to the atom's spin.", "The dipolar part is summed over the spin density of the run without spin–orbit coupling. It leaves out each atom's field on itself, taking an atom to be all the points that lie nearest to it.", "In its projected form, r²SCAN sees the spin density only along the direction that is being tested, so a tilt of the spins away from that direction has no exchange field.", "The finest k-mesh has 12,150 points. The directions' energies are summed on it by tetrahedra, which have no smearing but converge more slowly with the k-mesh. The density, the spin and orbital moments and the elements' shares have a Gaussian smearing of 0.1 eV. The PAW data and the cutoff, of 561 eV, are the defaults of the DFT code.", "The remaining notes are on the crystal's structure and ground state.", "The magnetic order is undecided, since the lowest states are too close to rank with confidence."]}, "run_times": {"this_property": ["r²SCAN single point (9 atoms, 450 k-points, spin-polarised): 77 s on 4 vCPUs (Intel Xeon).", "NumPy and SciPy, dipolar sum over the spin density: 10 s on 4 vCPUs (Intel Xeon).", "r²SCAN single point with force-theorem magnetic anisotropy, continued from the converged state, 3 runs (9 atoms, 450 k-points, spin-polarised): from 3.0 min to 19 min (12,150-point k-mesh for the non-self-consistent bands) on 4 vCPUs (Intel Xeon), summing to 31 min.", "Together these used 2.2 vCPU-hours."]}}